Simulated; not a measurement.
{"formula": "Sr2Pt6GeSi", "space_group": "C2/m", "property": "relaxed structure and formation energy", "method": {"name": "r²SCAN", "program": "our DFT code", "known_error": "On alloys and other crystals with few anions or none in our tests, it missed measured formation enthalpies by 0.05 eV per atom and volumes by 1.5% on average. Its competing phases and elements may have used any of our builds. Put on one zero, their energies agreed within 0.13 meV per atom in nine of ten, but about one magnetic run in fifty ended in another state."}, "notes": ["A learned potential took the relaxation's first steps, and DFT finished it. No distortion of lower symmetry was looked for, except any that an order of spins or orbitals brings, so the crystal may be unstable against one.", "The values with spin–orbit coupling rest on a further run, with no atom moved. All the others leave it out. In our tests on six compounds, our DFT code and VASP differed by 0.01 eV per atom on average in the coupling's effect on the formation energy.", "The hull is built from a list of measured and predicted phases of these elements, in the same method. Most of those were relaxed by a learned potential and then loosely by DFT, which in a few left the potential's cell as it was.", "In our tests the cohesive energies of 22 transition metals missed by 0.4 eV per atom on average, and a compound carries its elements' errors in proportion.", "The states at the Fermi level are averaged over about 0.1 eV.", "A label such as Pt1 counts that element's sites, in the structure's order.", "The formation energy is relative to fcc Sr (ferromagnetic in r²SCAN, unlike the real metal; the moments lower that metal by about 8 meV per Sr atom), fcc Pt, diamond Ge and diamond Si.", "Our list of phases has no other structure of this formula, so none was compared."], "values": {"formation_energy_eV_per_atom": -0.82, "energy_above_hull_meV_per_atom": 64, "cohesive_energy_eV_per_atom": 5.44, "band_gap_eV": 0.0, "states_at_fermi_level_per_eV_per_atom": 0.27, "unenhanced_sommerfeld_coefficient_mJ_per_K2_per_mol_of_atoms": 0.64, "density_g_per_cm3": 11.71, "volume_Å3_per_atom": 20.52, "magnetic_order": "none", "formation_energy_with_spin_orbit_eV_per_atom": -0.775, "band_gap_with_spin_orbit_eV": 0.0, "states_at_fermi_level_with_spin_orbit_per_eV_per_atom": 0.29, "dimensions_of_bonding": 3, "is_polar": false, "nearest_neighbours_Å": {"Pt–Si": 2.41, "Pt–Ge": 2.48, "Sr–Pt": 3.1}, "neighbours": {"Sr": "11 Pt at 3.10 to 3.53 Å and 2 Ge at 3.61 Å [1 more Ge at 4.24 Å]", "Pt1": "1 Si at 2.42 Å, 1 Ge at 2.48 Å, 4 Pt (2 at 2.69 and 2 at 2.72 Å) and 3 Sr (2 at 3.10 and 1 at 3.53 Å)", "Pt2": "1 Si at 2.41 Å, 1 Ge at 2.51 Å, 4 Pt at 2.69 to 2.81 Å and 4 Sr at 3.26 to 3.48 Å", "Ge": "6 Pt (2 at 2.48 and 4 at 2.51 Å) and 4 Sr at 3.61 Å [2 more Sr at 4.24 Å]", "Si": "6 Pt (4 at 2.41 and 2 at 2.42 Å)"}, "shortest_distances_of_other_pairs_Å": {"Sr–Si": 3.66}, "lowest_mixture_of_other_formulas": [{"formula": "SrPt3Ge", "space_group": "Cmcm", "share_of_atoms": 0.5, "formation_energy_eV_per_atom": -0.825, "structure_is_by_analogy": true}, {"formula": "Sr3Pt7Si2", "space_group": "R-3m", "share_of_atoms": 0.4, "formation_energy_eV_per_atom": -0.987, "structure_is_by_analogy": true}, {"formula": "Pt2Si", "space_group": "I4/mmm", "share_of_atoms": 0.1, "formation_energy_eV_per_atom": -0.769, "structure_is_from": "the Materials Project"}], "energy_above_that_mixture_meV_per_atom": 64}, "structure": {"cell": {"a": 12.022, "b": 5.602, "c": 8.044, "beta": 130.76}, "sites": [["Sr", "4i", 0.2541, 0, 0.8067], ["Pt", "4i", 0.2516, 0, 0.3649], ["Pt", "8j", 0.0262, 0.2491, 0.2835], ["Ge", "2a", 0, 0, 0], ["Si", "2d", 0, 0.5, 0.5]], "relaxed_in": "r²SCAN", "before_relaxation": {"source": "a calculated one from the Alexandria database", "space_group": "C2/m", "cell": {"a": 12.1, "b": 5.662, "c": 8.091, "beta": 130.62}, "sites": [["Sr", "4i", 0.255, 0, 0.8054], ["Pt", "4i", 0.2516, 0, 0.3666], ["Pt", "8j", 0.0249, 0.2483, 0.2834], ["Ge", "2a", 0, 0, 0], ["Si", "2d", 0, 0.5, 0.5]]}}, "notes_on_the_results": {"notes": ["No lower state came from starting with parallel spins.", "Its electrons could fill whole bands, but these overlap the next by at least 1.28 eV."]}, "run_times": {"relaxation_and_ground_state": ["The learned potential PET-MAD, first guess at the structure, which DFT may not use (10 atoms): 19 s on 4 vCPUs (AMD EPYC).", "Our DFT code, r²SCAN single point, 2 runs (10 atoms): 14 s (180 k-points, light settings) and 28 s (45 k-points, spin-polarised) on 4 vCPUs (AMD EPYC).", "Our DFT code, r²SCAN single point, 3 runs (10 atoms): from 10 s (180 k-points, spin-polarised, light settings) to 13 s (486 k-points) on 16 vCPUs (AMD EPYC), summing to 34 s.", "Our DFT code, r²SCAN relaxation (10 atoms, 200 k-points, 6 steps): 17 s on 16 vCPUs (AMD EPYC).", "Our DFT code, r²SCAN single point with band energies (10 atoms, 245 k-points, bands at 300 k-points): 13 s on 16 vCPUs (AMD EPYC).", "Our DFT code, r²SCAN single point with density of states (10 atoms, 100 k-points, 800-point k-mesh for the density of states): 11 s on 16 vCPUs (AMD EPYC).", "Our DFT code, r²SCAN+SOC single point with density of states (10 atoms, 100 k-points, 800-point k-mesh for the density of states): 46 s on 16 vCPUs (AMD EPYC).", "Together these used 36 vCPU-minutes."]}}